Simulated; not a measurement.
{"formula": "LuH3", "space_group": "P-3c1", "property": "lattice thermal conductivity", "of": {"temperature_K": 300}, "method": {"name": "harmonic phonons by finite displacements in r²SCAN", "program": "Our DFT code for the forces and phonopy 4.13 for the interpolation, with our own scripts for the force constants and sums", "known_error": "In our tests of r²SCAN, 11 of 136 crystals with a measured structure had an imaginary mode, and in 7 crystals whose lowest mode was at 20i to 73i cm⁻¹, VASP's lay within 9 cm⁻¹ of it."}, "notes": ["The electrons are smeared by 0.15 eV, which weakens any anomaly that comes from the Fermi surface.", "In a metal an imaginary mode can depend on the functional: in our test on a compound without moments, one of about 70i cm⁻¹ in r²SCAN was a real 75 in PBEsol.", "The k-points can move a metal's low modes far: in our tests a denser mesh raised one by half in one metal, and made a large imaginary one real in another."], "caution": "Some of these results are doubtful; see the notes after them.", "structure": {"cell": {"a": 6.101, "c": 6.387}, "sites": [["Lu", "6f", 0.3381, 0, 0.25], ["H", "2a", 0, 0, 0.25], ["H", "4d", "1/3", "2/3", 0.1883], ["H", "12g", 0.0345, 0.3546, 0.9104]], "relaxed_in": "r²SCAN", "starting_structure": "a calculated one from the Materials Project"}, "values": {"conductivity_W_per_m_K": null}, "ground_state": {"method": "r²SCAN", "program": "our DFT code", "energy_above_hull_meV_per_atom": 0, "magnetic_order": "none"}, "notes_on_the_results": {"notes": ["No conductivity was calculated, since the Boltzmann equation needs every phonon to be real.", "The imaginary modes weren't calculated again with more k-points, although too few can make one where the bands are steep.", "There are imaginary modes at 2 of the 4 wavevectors that were calculated. The lowest calculated mode is 448i cm⁻¹ at Γ. It has 93% of its kinetic energy on H, and moves the atoms mostly perpendicular to c. H moves furthest. So the crystal, as calculated, would distort at 0 K, unless zero-point motion prevents it. Heat can make such a structure stable, which harmonic phonons can't show.", "The remaining notes are on the crystal's structure and ground state.", "The ground state's bands, in r²SCAN, touch or overlap only slightly, and that functional can close a real gap."]}, "run_times": {"this_property": ["Our DFT code, r²SCAN single point (24 atoms, 6×6×6 k-mesh): 19 s on 4 vCPUs (AMD EPYC).", "Our DFT code, r²SCAN single point, 57 runs: from 16 s (24 atoms, 6×6×6 k-mesh) to 52 s (48 atoms, 108 k-points) on 16 vCPUs (AMD EPYC), summing to 34 min.", "phonopy, phonon spectrum and thermal properties from given force constants (24 atoms): 3 s on 4 vCPUs (AMD EPYC).", "phonopy, phonon density of states from given force constants (24 atoms): 2 s on 4 vCPUs (AMD EPYC).", "Together these used 9.2 vCPU-hours."]}}